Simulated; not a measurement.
{"formula": "C13H17ClN4O", "space_group": "P-1", "property": "band gap", "method": {"name": "HSE06, without phonons or spin–orbit coupling, but for the values that name the coupling", "program": "dft", "known_error": ""}, "notes": ["Coordinates of k are in the reciprocal axes of the conventional cell."], "structure": {"cell": {"a": 8.987, "b": 8.855, "c": 9.794, "alpha": 91.55, "beta": 95.85, "gamma": 116.69}, "sites": [["C", "2i", 0.0105, 0.2451, 0.0426], ["C", "2i", 0.1684, 0.7389, 0.4358], ["C", "2i", 0.1984, 0.3421, 0.0335], ["C", "2i", 0.1963, 0.9138, 0.8083], ["C", "2i", 0.2211, 0.3867, 0.8848], ["C", "2i", 0.2139, 0.6589, 0.541], ["C", "2i", 0.2544, 0.0059, 0.6968], ["C", "2i", 0.2714, 0.505, 0.1305], ["C", "2i", 0.2846, 0.232, 0.0762], ["C", "2i", 0.2826, 0.8301, 0.3482], ["C", "2i", 0.3734, 0.6729, 0.5552], ["C", "2i", 0.4293, 0.0632, 0.7199], ["C", "2i", 0.4433, 0.8418, 0.366], ["H", "2i", 0.0569, 0.1943, 0.2453], ["H", "2i", 0.0444, 0.7329, 0.4253], ["H", "2i", 0.1271, 0.5878, 0.6112], ["H", "2i", 0.1596, 0.4646, 0.8539], ["H", "2i", 0.1687, 0.2733, 0.8132], ["H", "2i", 0.1799, 0.0251, 0.6119], ["H", "2i", 0.2087, 0.5832, 0.1042], ["H", "2i", 0.22, 0.1064, 0.0214], ["H", "2i", 0.26, 0.4759, 0.2378], ["H", "2i", 0.25, 0.8922, 0.2654], ["H", "2i", 0.2889, 0.2164, 0.1865], ["H", "2i", 0.3353, 0.8873, 0.9874], ["H", "2i", 0.3548, 0.4577, 0.8763], ["H", "2i", 0.4048, 0.5796, 0.1212], ["H", "2i", 0.4136, 0.2912, 0.0517], ["H", "2i", 0.3979, 0.2325, 0.5134], ["H", "2i", 0.4204, 0.6143, 0.6323], ["O", "2i", 0.0972, 0.7696, 0.052], ["N", "2i", 0.0332, 0.8256, 0.8363], ["N", "2i", 0.332, 0.9212, 0.8889], ["N", "2i", 0.4759, 0.0134, 0.8379], ["N", "2i", 0.4824, 0.7631, 0.4696], ["Cl", "2i", 0.1956, 0.2568, 0.4481]], "relaxed_in": "r²SCAN+rVV10", "starting_structure": "a measured one from the Crystallography Open Database"}, "values": {"band_gap_eV": 3.53, "gap_type": "indirect, but nearly direct", "valence_top_at": "zone-boundary point k = (−0.5, 0.5, 0.5)", "conduction_bottom_at": "zone-boundary point k = (0.5, 0, 0)", "least_direct_gap_eV": 3.55, "least_direct_gap_at": "zone-boundary point k = (0.5, 0, −0.5)", "band_gap_with_spin_orbit_eV": 3.53}, "ground_state": {"method": "r²SCAN+rVV10", "program": "dft", "energy_above_hull_meV_per_atom": 174, "band_gap_eV": 2.75, "magnetic_order": "none"}, "notes_on_the_results": {"notes": ["Spin–orbit coupling doesn't change the gap in r²SCAN on this structure, and so is taken not to change HSE06's."]}, "run_times": {"this_property": ["HSE06 single point with band energies (72 atoms, 18 k-points, bands at 6 k-points): 53 s on 32 vCPUs (Intel Xeon).", "r²SCAN single point, 2 runs (72 atoms): 11 s (60 k-points) and 12 s (18 k-points) on 16 vCPUs.", "r²SCAN single point with band energies, 2 runs (72 atoms, 18 k-points): 18 s (bands at 78 k-points) and 30 s (bands at 29 k-points) on 16 vCPUs.", "r²SCAN+SOC single point with band energies (72 atoms, 18 k-points, with a search for the band edges over many further k-points): 62 s on 16 vCPUs (Intel Xeon).", "Together these used 64 vCPU-minutes.", "Of these, the runs added for a study of the band edges with spin–orbit coupling (methods run: r²SCAN, r²SCAN+SOC) used 35 vCPU-minutes.", "A calculation may also rest on runs that weren't added for it."]}}